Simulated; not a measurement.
{"formula": "MgSe2O5", "space_group": "Pbcn", "property": "point defect", "of": {"defect": "S on O's site", "site": ["O", "4c", 0, 0.4315, 0.25]}, "method": {"name": "r²SCAN supercell at one k-point, searched from several starting structures in PBEsol, corrected for its size, and set against HSE06's band edges", "program": "VASP 6.6.1, with our DFT code for the band edges and the permittivity, and pydefect 0.10.1 for the correction", "known_error": "This sort of defect wasn't checked systematically, but donors' levels deeper than 0.1 eV were 0.4 eV from measured ones on average, and anion vacancies' 0.6 eV; formation energies were 0.5 eV off for Schottky and Frenkel pairs, nearly all in halides, and a like calculation of neutral oxygen vacancies was 0.8 eV off."}, "notes": ["O₂ is taken as no richer than at 1000 K and 1 bar, and all else is at 0 K.", "An electron that might trap itself beside it wasn't sought. Only the nearest neighbours are listed, so longer bonds may be left out. HSE06 often makes so wide a gap too narrow, by a few tenths of an eV or, in the widest, by over 2 eV, so levels may lie further from one edge or both than is given, and one just inside the true gap may be missed. The edges' error also passes into the formation energies of charged states, and of those with a shallow or localised carrier.", "The remaining notes are on the crystal's structure and ground state.", "The gap in r²SCAN is typically 20 to 30% too narrow, by our tests."], "caution": "Some of these results are doubtful; see the notes after them.", "structure": {"cell": {"a": 6.825, "b": 10.39, "c": 6.044}, "sites": [["Mg", "4c", 0, 0.0601, 0.25], ["Se", "8d", 0.1329, 0.3456, 0.0304], ["O", "4c", 0, 0.4315, 0.25], ["O", "8d", 0.1576, 0.0679, 0.5477], ["O", "8d", 0.1912, 0.2086, 0.1572]], "relaxed_in": "r²SCAN", "starting_structure": "a calculated one from the Materials Project"}, "values": {"host_band_gap_eV": 4.4, "stable_charges": [0], "further_charges_may_be_stable": true, "transition_levels": [], "formation_energy_with_fermi_level_at_valence_band_top_eV": {"0": 4.06}, "formation_energy_with_fermi_level_in_mid_gap_eV": 4.06, "growth_for_these_energies": {"favours_the_defect": "most", "chemical_potentials_from_elements_at_0_K_eV": {"S": -2.52, "O": -1.1}, "in_equilibrium_with": ["elemental Se", "solid MgSO₄ from the Materials Project"]}}, "ground_state": {"method": "r²SCAN", "program": "our DFT code", "energy_above_hull_meV_per_atom": 0, "magnetic_order": "none"}, "notes_on_the_results": {"notes": ["Charges from +4 to −2 were calculated, in a supercell of 128 atoms whose images lie 12.4 Å apart. There, at one mean-value k-point, away from Γ, VASP relaxed 26 defect structures with PBEsol, and then, with r²SCAN, the best at each charge that the defect held. A relaxation stops, often at its first step in the second functional, once it is predicted to gain under 4 meV more in the first or 8 meV in the second, and that gain is counted. One that runs out of steps may have up to 50 meV left. The size correction (after Kumagai and Oba) uses a static permittivity of 6.8 to 11.4 by axis. Of three sites it is on the one that is lowest at a charge of 0, by 0.31 and 0.88 eV in PBEsol. Its other charges were started only there, and on another site its levels may differ.", "Aligned by the mean electrostatic potential, HSE06's valence-band top lies 0.53 eV below r²SCAN's, and its conduction-band bottom 0.37 eV above r²SCAN's, whose gap is 3.50 eV with the supercell's settings. Unless it is said below, a deep level stays put while those edges move, so its depth changes by that edge's shift.", "The charges' crossing (+2/0) lies 0.34 eV above the valence-band top.", "At a charge of 0, it has 2 Se at 2.25 Å, where O had 2 Se at 1.84 Å, and lies 0.3 Å off the site. At a charge of +2, it has 1 O at 1.73 Å, where O had 2 Se at 1.84 Å (of which 2 Se are now 2.33 to 2.55 Å away), and lies 0.4 Å off the site. At a charge of −2, it has 1 Se at 2.10 Å, where O had 2 Se at 1.84 Å (of which 1 Se is now 3.00 Å away), and lies 0.4 Å off the site, and one Se atom has moved 1.1 Å away from the defect's site. At a charge of +1 the defect has the localised hole. 58% of its orbital is on one S, with 24% in all on two O nearby. The S's 2 bonds to Se, of 2.25 Å, lengthen by 0.08 Å.", "The following capture's numbers are only for information, and aren't settled, since the energy of one of its two charges isn't. At a charge of −2 the defect can capture a hole from the valence-band top, which frees 3.14 eV. The atoms then move, by 4.1 amu^½ Å in mass-weighted distance, and give 0.99 eV to phonons, so the emission peaks at 2.16 eV. Of that relaxation, 0.23 eV is the correction for the cell's size, mostly for the ions' polarisation beyond it. The motion and its forces are only those within the cell. By the forces that set off that motion, the phonons' mean energy is 49 meV, and so the Huang–Rhys factor is 20. That makes the band 0.52 eV wide at half its height in the cold, and 0.60 eV at 300 K. The two states' parabolas cross 1.2 eV up, which is the classical barrier to capture without light. Any error in HSE06's gap passes into these energies. This capture is at the level (−1/−2), 3.14 eV above the valence-band top and 1.25 eV below the conduction-band bottom. That isn't among the levels above, since the state at a charge of −1 misses being stable by 0.24 eV where it comes nearest. In that state, with one unpaired electron and 50% of the atoms' spin on one Se, it has 2 Se at 2.16 to 2.63 Å, where O had 2 Se at 1.84 Å, and lies 0.4 Å off the site, and one Se atom has moved 0.8 Å away from the defect's site.", "These further numbers aren't settled. States at a charge of +4 and +3 aren't counted, since this method can't put a further, loosely held hole on the same footing as the trapped first one. If they are counted, then by r²SCAN's own states, at +4, +3, +2, +1, 0, −1 and −2, without the trapped one, (+4/+3) lies 0.01 eV above the valence-band top, and (+3/0) lies 0.44 eV above the valence-band top.", "At a charge of +1 no opposite charge draws the hole, and the perfect crystal may trap one about as deeply, as it did in about half of our other such cases. So that charge's energy and levels aren't settled. At a charge of −2, but for the move of the conduction-band bottom to HSE06's, electrons are bound hardly more deeply than in the perfect crystal, if at all, and may lie on the host. So that charge isn't counted. Whether a charge more positive than 0 is stable isn't known, since that turns on an energy that this method can't give. Whether a charge more negative than 0 is stable isn't known, since that turns on an energy that this method can't give.", "These numbers aren't settled, and are only for information. With the Fermi level at the valence-band top, the formation energy came out at 3.39 eV at a charge of +2, 3.46 eV at +1, 7.69 eV at −1 and 10.83 eV at −2. A localised carrier's energy is from an orbital of the distorted cell without it, and moves with its band edge from r²SCAN to HSE06. Counted from the valence-band top, the runs put the level (+2/+1) at 0.07 eV, the level (+1/0) at 0.60 eV and the level (0/−2) at 3.39 eV."]}, "run_times": {"this_property": ["Our DFT code, r²SCAN single point (32 atoms, 24 k-points): 16 s on 4 vCPUs (AMD EPYC).", "Our DFT code, HSE06 single point with band energies (32 atoms, 18 k-points, bands at 1 k-point): 92 s on 16 vCPUs (AMD EPYC).", "Our DFT code, r²SCAN single point with band energies (32 atoms, 75 k-points, bands at 4 k-points): 11 s on 16 vCPUs (AMD EPYC).", "Our DFT code, r²SCAN DFPT Γ-point phonons, permittivity and Born charges with their ground state (32 atoms, 24 k-points, further k-points of its own for the field's response): 2.1 min on 16 vCPUs (AMD EPYC).", "pydefect, finite-size charge corrections, 32 runs: 2 to 6 s each on 4 vCPUs (AMD EPYC), summing to 79 s.", "Its runs, timed or not, include those on the perfect crystal, and any on an element, but not those behind its hull of competing phases."]}}